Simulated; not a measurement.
{"formula": "CuICl", "space_group": "P-1", "property": "band gap", "method": {"name": "HSE06, without phonons or spin–orbit coupling, but for the values that name the coupling", "program": "dft", "known_error": "In our tests on 44 magnetic insulators of 3d metals, HSE06 missed the measured gap, mostly an edge of absorption, by 0.7 eV on average, and was usually too wide."}, "notes": ["Whether the gap is direct is judged in the zone of the magnetic cell, which is twice as large as the crystal's primitive cell and folds its bands.", "That is with the moments along c, and is only an estimate, since a magnet's band edges may be other states in the two methods.", "The remaining notes are on the crystal's structure and ground state.", "r²SCAN binds monovalent Cu in halides too weakly against divalent Cu and the metal, by 0.3 to 0.5 eV for each Cu atom in our tests against measurement. So it makes the real CuCl, CuBr and CuI unstable, and halides with less Cu too stable.", "r²SCAN+rVV10 can choose the wrong magnetic order, or give one to a crystal that really has none."], "caution": "The crystal's structure or ground state is in some doubt; see the notes after the results.", "values": {"band_gap_eV": 1.74, "gap_type": "indirect", "least_direct_gap_eV": 1.81, "band_gap_with_spin_orbit_eV": 1.6, "sizes_of_the_largest_moments_within_atomic_spheres_μB": {"Cu": 0.52, "I": 0.18}}, "structure": {"cell": {"a": 4.114, "b": 6.321, "c": 7.613, "alpha": 56.02, "beta": 76.59, "gamma": 81.85}, "sites": [["Cu", "2i", 0.225, 0.2579, 0.0041], ["I", "2i", 0.4122, 0.1089, 0.7407], ["Cl", "2i", 0.1069, 0.4206, 0.2158]], "relaxed_in": "r²SCAN+rVV10", "starting_structure": "a calculated one from the Alexandria database"}, "ground_state": {"method": "r²SCAN+rVV10", "program": "dft", "energy_above_hull_meV_per_atom": 14, "band_gap_eV": 0.61, "band_gap_with_spin_orbit_eV": 0.47, "magnetic_order": "antiferromagnetic"}, "notes_on_the_results": {"notes": ["The gap with spin–orbit coupling is HSE06's, less the 0.14 eV that the coupling takes from the gap in r²SCAN+rVV10 on this structure.", "The remaining notes are on the crystal's structure and ground state.", "The crystal's relaxation moved far from the starting structure.", "A non-collinear magnetic order, of which none was calculated, is likely to be lower."]}, "run_times": {"this_property": ["HSE06 single point with band energies (12 atoms, 30 k-points, bands at 13 k-points, spin-polarised): 83 s on 16 vCPUs (Intel Xeon)."]}}